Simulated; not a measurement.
{"material": "amorphous Zn₇₁Sn₂₂In₇ oxide", "family": "amorphous oxide semiconductors", "design": {"base": "Zn", "second": "In", "second_percent": 7, "third": "Sn", "third_percent": 22, "fourth": null, "fourth_percent": 0}, "nominal_atomic_percent": {"In": 3.1, "O": 55.65, "Sn": 9.76, "Zn": 31.49}, "method": "One cell of this glass, which learned potentials quenched from the melt and DFT then relaxed. One cell's values scatter about the glass's. Springs kept the hot anions from pairing. So fast a quench leaves more disorder than a real glass has, and the composition may really crystallise or unmix. VASP then calculated the cells in r²SCAN+rVV10 at one k-point, without spin. A cell counts as relaxed if no force is over 0.15 eV/Å. A learned potential proposes how the ions follow a strain or a field, and directions in which it slides are pinned. That can leave one cell's modulus a fifth too high. The moduli are Voigt's averages, an upper bound. Neighbours are counted within 1.32 times the cation's usual distance to its three nearest anions, and their means are over the cations. The mean bond length averages each kind of bond's median. The formation energy is from the elements' crystals and molecules, whose runs had their own cutoff and k-meshes, with no correction. The electrons' responses are plain r²SCAN's. ε∞ is from our DFT code, by perturbation theory on a 3×3×3 mesh, with the cells as VASP had relaxed them. The ions' part of κ is VASP's, with Born charges from a finite field at one k-point. The spectrum is VASP's, of independent electrons on a 3×3×3 mesh, with the empty bands raised by HSE06's shift. Tauc's line is fitted where α is 30,000 to 200,000 per cm, and no gap is given where it ends well below the cells' lowest transitions. The index is at 633 nm, from our DFT code's ε∞, with that spectrum's dispersion.", "check_against_measurements": {"summary": "Against measurements on dense films and bulk glasses of oxides and oxynitrides, this method's mean error, and its root-mean-square error in a change, were: density 1% low and 5% (45 cases); Young's modulus 18% low and 21% (29 cases); index 1% high and 3% (34 cases); dielectric constant κ 3% low and 37% (76 cases); Tauc gap 13% low and 23% (31 cases, and 1 with no value). Over amorphous materials of all sorts, they were 1% high and 2% for 50 bond lengths, and 1% high and 13% for 53 coordination numbers. No formation energy or thermal conductivity was compared. Those cases had ε∞ from VASP's finite field at one k-point, so the index and κ with our DFT code's ε∞ haven't been compared with measurements.", "properties": {"density": {"bar": "met", "least_change_taken_as_resolved": "12%"}, "Young's modulus": {"bar": "missed, with an error in a change of 21% (23% among films), against a bar of 11% and 64% for predicting no change", "least_change_taken_as_resolved": "26%"}, "refractive index": {"bar": "missed, with an error in a change of 4.1% among films, against a bar of 3.5% and 19% for predicting no change", "least_change_taken_as_resolved": "7%"}, "dielectric constant κ": {"bar": "missed, with an error in a change of 37% (45% among films), against a bar of 15% and 90% for predicting no change", "least_change_taken_as_resolved": "57%"}, "mean bond length": {"bar": "missed, with an error in a change of 2.7% among films, against a bar of 2% and 22% for predicting no change", "least_change_taken_as_resolved": "4%"}, "mean coordination number": {"bar": "missed, with an error in a change of 13% (15% among films), against a bar of 10% and 69% for predicting no change", "least_change_taken_as_resolved": "17%"}}}, "atoms_in_the_cell": {"In": 4, "O": 55, "Sn": 9, "Zn": 31}, "density_g_per_cm3": 5.969, "youngs_modulus_gpa": 100.532, "mean_coordination": 4.682, "mean_bond_length_angstrom": 2.028, "formation_energy_ev_per_atom": -1.615, "static_dielectric_constant": 13.58, "refractive_index": 2.149, "bulk_modulus_gpa": 98.663, "shear_modulus_gpa": 37.789, "electronic_dielectric_constant": 4.316, "hse06_gap_between_levels_at_gamma_ev": 2.324, "failures": [], "structure_from_the_learned_potential": {"cubic_cell_side_angstrom": 10.746, "positions_angstrom": {"In": [[4.915, 5.369, 9.056], [2.454, 8.228, 9.348], [7.994, 3.632, 0.743], [2.5, 3.264, 1.408]], "O": [[3.675, 3.555, 8.829], [9.194, 8.469, 6.22], [4.131, 7.326, 5.225], [5.233, 2.072, 5.343], [0.728, 4.714, 7.641], [8.589, 8.682, 3.495], [0.822, 10.355, 1.589], [5.857, 0.158, 10.443], [0.11, 10.721, 7.045], [1.957, 4.773, 0.055], [8.614, 10.646, 1.746], [6.0, 2.895, 0.817], [6.25, 0.479, 2.928], [7.326, 5.207, 2.107], [9.561, 7.123, 1.068], [3.263, 6.684, 8.181], [7.085, 6.947, 5.579], [4.048, 8.759, 10.727], [2.19, 10.399, 9.338], [2.63, 1.899, 6.6], [7.44, 9.444, 8.309], [5.034, 6.162, 0.273], [8.859, 2.942, 2.56], [8.71, 7.175, 9.193], [0.017, 2.965, 5.144], [9.711, 4.527, 10.512], [2.456, 9.311, 6.399], [3.504, 10.136, 3.674], [6.0, 7.193, 8.351], [0.512, 8.169, 8.352], [8.106, 0.598, 6.543], [3.412, 1.306, 1.055], [3.952, 4.231, 2.592], [9.725, 5.506, 4.702], [1.265, 7.11, 5.524], [9.79, 10.188, 9.888], [0.945, 2.29, 10.248], [0.606, 4.749, 2.497], [2.805, 7.181, 2.882], [6.118, 9.727, 5.414], [4.657, 9.56, 8.174], [5.905, 7.858, 2.59], [8.313, 1.92, 10.191], [7.909, 3.683, 5.384], [1.7, 2.168, 3.094], [9.393, 0.532, 4.206], [2.412, 4.714, 5.157], [9.471, 2.67, 7.607], [5.125, 4.673, 6.919], [8.453, 5.532, 7.267], [1.101, 7.475, 0.041], [5.866, 1.74, 7.885], [7.277, 8.647, 0.345], [0.679, 9.268, 4.293], [6.828, 4.368, 9.574]], "Sn": [[5.865, 8.855, 9.693], [0.334, 5.706, 0.78], [7.8, 7.573, 7.444], [0.448, 8.794, 6.432], [4.357, 2.82, 7.049], [10.072, 8.221, 10.098], [9.854, 4.262, 6.462], [10.124, 9.915, 2.884], [2.629, 8.493, 4.43]], "Zn": [[2.13, 5.804, 6.835], [6.09, 10.577, 7.243], [4.991, 0.362, 4.476], [7.058, 2.147, 6.15], [5.317, 1.261, 1.465], [8.46, 5.249, 9.183], [2.375, 0.384, 2.502], [6.413, 2.372, 9.603], [9.989, 1.353, 5.955], [8.065, 9.961, 5.128], [7.977, 1.32, 3.015], [10.66, 2.91, 3.147], [2.113, 0.263, 7.462], [8.864, 7.187, 4.62], [3.826, 0.089, 10.276], [7.487, 6.997, 1.405], [7.976, 0.069, 10.705], [4.292, 8.004, 7.04], [5.81, 7.98, 4.488], [9.988, 2.654, 9.44], [1.739, 3.748, 9.086], [8.259, 4.499, 3.659], [3.588, 5.594, 3.87], [0.774, 0.405, 10.527], [6.772, 5.07, 6.158], [0.893, 5.665, 4.185], [5.387, 4.677, 1.434], [9.088, 10.681, 8.086], [2.024, 2.809, 4.981], [4.226, 7.476, 1.51], [6.956, 9.471, 2.245]]}}, "structure_relaxed_by_dft": {"cubic_cell_side_angstrom": 10.725, "positions_angstrom": {"In": [[4.896, 5.349, 9.006], [2.538, 8.232, 9.306], [8.022, 3.575, 0.692], [2.72, 3.408, 1.7]], "O": [[3.704, 3.522, 8.804], [9.205, 8.494, 6.233], [4.161, 7.292, 5.176], [5.306, 2.053, 5.383], [0.64, 4.674, 7.61], [8.554, 8.614, 3.426], [0.79, 10.442, 1.611], [5.821, 0.174, 10.466], [0.069, 0.029, 7.047], [1.87, 4.388, 0.076], [8.582, 10.671, 1.749], [6.03, 2.887, 0.905], [6.238, 0.476, 2.978], [7.417, 5.232, 1.993], [9.66, 7.063, 1.066], [3.265, 6.662, 8.125], [7.085, 6.988, 5.548], [4.057, 8.718, 0.047], [2.186, 10.34, 9.437], [2.629, 1.9, 6.639], [7.398, 9.411, 8.333], [4.78, 6.045, 0.259], [8.917, 2.933, 2.504], [8.733, 7.142, 9.173], [10.707, 2.945, 5.141], [9.726, 4.419, 10.402], [2.523, 9.269, 6.322], [3.548, 10.101, 3.608], [6.02, 7.146, 8.41], [0.587, 8.174, 8.318], [8.045, 0.545, 6.573], [3.398, 1.403, 1.092], [4.184, 4.361, 2.782], [9.759, 5.526, 4.588], [1.215, 7.121, 5.528], [9.782, 10.074, 9.887], [0.819, 1.931, 9.343], [0.733, 4.716, 2.485], [2.691, 7.111, 2.921], [6.06, 9.682, 5.448], [4.635, 9.503, 8.21], [5.879, 7.805, 2.549], [8.264, 1.855, 10.113], [7.84, 3.752, 5.248], [1.777, 2.196, 3.193], [9.311, 0.507, 4.215], [2.393, 4.729, 5.182], [9.104, 2.796, 7.402], [5.116, 4.671, 6.874], [8.418, 5.574, 7.204], [1.204, 7.268, 10.672], [5.861, 1.735, 7.916], [7.277, 8.655, 0.376], [0.68, 9.321, 4.269], [6.804, 4.345, 9.587]], "Sn": [[5.842, 8.812, 9.712], [0.377, 5.565, 0.721], [7.779, 7.568, 7.441], [0.517, 8.859, 6.421], [4.375, 2.801, 7.019], [10.166, 8.12, 10.05], [9.796, 4.339, 6.333], [10.061, 9.902, 2.875], [2.62, 8.496, 4.396]], "Zn": [[2.048, 5.807, 6.851], [6.049, 10.575, 7.258], [4.963, 0.38, 4.522], [7.197, 2.274, 6.365], [5.301, 1.251, 1.517], [8.419, 5.223, 9.117], [2.372, 0.425, 2.53], [6.296, 2.327, 9.667], [9.875, 1.358, 5.925], [7.998, 9.934, 5.131], [7.946, 1.369, 3.026], [10.699, 2.918, 3.151], [1.732, 0.739, 7.88], [8.904, 7.204, 4.653], [3.806, 0.092, 10.342], [7.642, 7.072, 1.489], [7.984, 0.003, 10.669], [4.212, 8.051, 6.977], [5.831, 7.997, 4.434], [9.784, 2.617, 9.17], [1.762, 3.65, 8.974], [8.277, 4.526, 3.559], [3.752, 5.634, 4.113], [0.699, 0.399, 10.534], [6.718, 5.114, 6.052], [1.004, 5.768, 4.093], [5.506, 4.741, 1.44], [9.053, 10.56, 8.082], [1.98, 2.831, 5.085], [4.14, 7.386, 1.55], [6.862, 9.487, 2.219]]}}, "run_times": ["r²SCAN response to a field in our DFT code, 4 runs (97 to 104 atoms): 26 to 35 s each on one H100."]}